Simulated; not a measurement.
{"formula": "Ag3PO4", "space_group": "R3c", "property": "relaxed structure and formation energy", "method": {"name": "r²SCAN", "program": "dft", "known_error": "On oxides and halides in our tests, it missed measured formation enthalpies by 0.07 eV per atom and volumes by 1% on average. Its competing phases and elements may have used any of our builds. Put on one zero, their energies agreed within 0.13 meV per atom in nine of ten, but about one magnetic run in fifty ended in another state."}, "notes": ["A learned potential took the relaxation's first steps, and DFT finished it. No distortion of lower symmetry was looked for, except any that an order of spins or orbitals brings, so the crystal may be unstable against one.", "The hull is built from a list of measured and predicted phases of these elements, in the same method. Most of those were relaxed by a learned potential and then loosely by DFT, which in a few left the potential's cell as it was.", "In our tests the cohesive energies of 22 transition metals missed by 0.4 eV per atom on average, and a compound carries its elements' errors in proportion.", "A label such as O1 counts that element's sites, in the structure's order.", "The formation energy is relative to fcc Ag, black P (measured enthalpies usually start from red P or else from white P, which lies higher) and O₂ molecules.", "The relaxed crystal is itself among the listed phases, one from the Materials Project.", "r²SCAN puts Cu's and Ag's filled d levels too high, so such a compound's gap is typically 0.8 to 1.5 eV too narrow, and can close."], "values": {"formation_energy_eV_per_atom": -1.224, "energy_above_hull_meV_per_atom": 10, "cohesive_energy_eV_per_atom": 4.14, "band_gap_eV": 0.94, "gap_is_direct": false, "least_direct_gap_eV": 1.07, "density_g_per_cm3": 6.36, "volume_Å3_per_atom": 13.66, "magnetic_order": "none", "dimensions_of_bonding": 3, "is_polar": true, "nearest_neighbours_Å": {"P–O": 1.54, "Ag–O": 2.24}, "neighbours": {"Ag": "4 O at 2.24 to 2.55 Å and 2 Ag at 3.01 Å [AgO₄, with angles of 91 to 165°; 1 more O at 3.04 Å]", "P": "4 O (3 at 1.54 and 1 at 1.57 Å)", "O1": "1 P at 1.57 Å and 3 Ag at 2.29 Å", "O2": "1 P at 1.54 Å and 3 Ag (1 at 2.24, 1 at 2.51 and 1 at 2.55 Å)"}, "lowest_mixture_of_other_formulas": [{"formula": "Ag2PO4", "space_group": "Fddd", "share_of_atoms": 0.875, "formation_energy_eV_per_atom": -1.335, "structure_is_by_analogy": true}, {"formula": "Ag", "share_of_atoms": 0.125}], "energy_above_that_mixture_meV_per_atom": -56}, "measured": ["Measured on Ag3PO4 (P-43n): density 6.4 g/cm³.", "Measured on Ag3PO4 (cubic, P-43n): density 6.37 g/cm³ (298 K).", "Measured on Ag3PO4 (P-43n): formation enthalpy -1005 kJ/mol (298 K).", "Measured on Ag3PO4 (cubic, P-43n): formation enthalpy -990 kJ/mol (298 K).", "Measured on Ag3PO4 (P-43n): volume 13.68 Å³/atom (diffraction)."], "structure": {"cell": {"a": 8.51, "c": 10.457}, "sites": [["Ag", "18b", 0.0337, 0.2652, 0], ["P", "6a", 0, 0, 0.2318], ["O", "6a", 0, 0, 0.0815], ["O", "18b", 0.087, 0.1984, 0.2785]], "relaxed_in": "r²SCAN", "before_relaxation": {"source": "a calculated one from the Alexandria database", "space_group": "R3c", "cell": {"a": 8.619, "c": 10.748}, "sites": [["Ag", "18b", 0.0386, 0.266, 0], ["P", "6a", 0, 0, 0.2286], ["O", "6a", 0, 0, 0.0801], ["O", "18b", 0.0809, 0.1974, 0.2738]]}}, "notes_on_the_results": {"notes": ["Through its 4 O, Ag shares corners with 8 Ag (Ag–O–Ag 92 to 113°) and 4 P. Through its 4 O, P shares corners with 12 Ag.", "The crystal lies 10 meV per atom above another structure of this formula, one built by analogy with a form of Ag₃VO₄, in space group C2/c. That structure has a formation energy of −1.234 eV per atom and 13.8 Å³ per atom, and is listed with 16 atoms in its primitive cell. On its own mesh of k-points, that structure's gap is 0.8 eV in r²SCAN (a full calculation, which looks between those k-points, may find it up to 1 eV narrower, or closed).", "Another structure of this formula, a measured one (COD 1007043) in space group P-43n, lies 2 meV per atom above the crystal, which counts as a tie, and has nearly the same volume.", "No lower state came from starting with parallel or opposed spins.", "The band gap is indirect, from the zone-boundary point k = (0, 0.5, 1) to Γ. The least direct gap lies at Γ. Here k is in the reciprocal axes of the conventional cell."]}, "run_times": {"relaxation_and_ground_state": ["The learned potential PET-MAD, first guess at the structure, which DFT may not use (16 atoms): 17 s on 4 vCPUs (AMD EPYC).", "r²SCAN single point, 4 runs (16 atoms): from 7 s (32 k-points, light settings) to 22 s (196 k-points) on 4 vCPUs (AMD EPYC), summing to 65 s.", "r²SCAN relaxation (16 atoms, 54 k-points, 6 steps): 23 s on 4 vCPUs (Intel Xeon).", "r²SCAN single point with band energies (16 atoms, 108 k-points, bands at 70 k-points): 11 s on 16 vCPUs (AMD EPYC).", "r²SCAN single point with band energies (16 atoms, 108 k-points, bands at 9 k-points): 13 s on 4 vCPUs (AMD EPYC).", "Together these used 11 vCPU-minutes."]}}